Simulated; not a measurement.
{"formula": "Pb5ZrTi4O15", "space_group": "Cmm2", "property": "point defect", "of": {"defect": "Eu on Pb's site", "site": ["Pb", "4e", 0, 0.2004, -0.0056]}, "method": {"name": "r²SCAN supercell at one k-point, searched from several starting structures in PBEsol, corrected for its size, and set against HSE06's band edges", "program": "VASP 6.6.1, with our DFT code for the band edges and the permittivity, and pydefect 0.10.1 for the correction", "known_error": "Levels of a 4f shell weren't checked against measurement, but in r²SCAN Eu's lay 1.1 and 2.9 eV nearer the valence band, in two crystals, than an empirical model of spectra puts them; formation energies were 0.5 eV off for Schottky and Frenkel pairs, nearly all in halides, and a like calculation of neutral oxygen vacancies was 0.8 eV off."}, "notes": ["Where Eu has a partly filled d or f shell, its levels are less sure, since r²SCAN misplaces such a shell. Spin–orbit coupling is left out, though it is strong in the f shell of Eu.", "The remaining notes are on the crystal's structure and ground state.", "The gap in r²SCAN is typically 20 to 30% too narrow, by our tests."], "values": {"host_band_gap_eV": 3.21, "stable_charges": [1, 0], "transition_levels": [{"charges": "+1/0", "above_valence_band_eV": 1.62, "below_conduction_band_eV": 1.59}], "formation_energy_with_fermi_level_at_valence_band_top_eV": {"+1": -1.46, "0": 0.15}, "formation_energy_with_fermi_level_in_mid_gap_eV": 0.14, "growth_for_these_energies": {"favours_the_defect": "most", "chemical_potentials_from_elements_at_0_K_eV": {"Eu": -4.61, "Pb": 0.0}, "in_equilibrium_with": ["the phases into which the crystal would decompose, in its place", "elemental Pb", "solid PbO from the Materials Project", "solid PbTiO₃ from the Materials Project", "solid Eu₇Ti₆O₂₁ (structure by analogy)"]}, "unpaired_electrons": {"+1": 6, "0": 7}, "capture_of_a_carrier": {"charge_before": 0, "captures": "hole", "zero_phonon_line_eV": 1.62, "relaxation_energy_eV": 0.5, "mean_phonon_energy_meV": 57, "huang_rhys_factor": 8.9, "classical_barrier_to_nonradiative_capture_eV": 0.61, "emission_peak_if_radiative_eV": 1.11, "emission_width_at_300_K_eV": 0.45}}, "structure": {"cell": {"a": 5.526, "b": 27.645, "c": 4.381}, "sites": [["Pb", "2a", 0, 0, 0], ["Pb", "4e", 0, 0.2004, -0.0056], ["Pb", "4e", 0, 0.3974, 0.9962], ["Zr", "2b", 0, 0.5, 0.4433], ["Ti", "4e", 0, 0.1025, 0.4478], ["Ti", "4e", 0, 0.2991, 0.4461], ["O", "2b", 0, 0.5, 0.8924], ["O", "4c", 0.25, 0.25, 0.3507], ["O", "4e", 0, 0.103, 0.8459], ["O", "4e", 0, 0.2997, 0.8443], ["O", "8f", 0.2403, 0.0529, 0.3517], ["O", "8f", 0.2484, 0.3485, 0.3477]], "relaxed_in": "r²SCAN", "starting_structure": "a calculated one from the Materials Project"}, "ground_state": {"method": "r²SCAN", "program": "our DFT code", "energy_above_hull_meV_per_atom": 10, "magnetic_order": "none"}, "notes_on_the_results": {"notes": ["Charges from +3 to −1 were calculated, in a supercell of 100 atoms whose images lie 10.4 Å apart. There, at one mean-value k-point, away from Γ, VASP relaxed 19 defect structures with PBEsol, and then, with r²SCAN, the best at each charge that the defect held. A relaxation stops, often at its first step in the second functional, once it is predicted to gain under 4 meV more in the first or 8 meV in the second, and that gain is counted. One that runs out of steps may have up to 50 meV left. The size correction (after Kumagai and Oba) uses a static permittivity of 19 to 84 by axis. Of three sites it is on the one that is lowest at a charge of +1, by 0.09 and 0.26 eV in PBEsol. Its other charges were started only there, and on another site its levels may differ.", "Aligned by the mean electrostatic potential, HSE06's valence-band top lies 0.38 eV below r²SCAN's, and its conduction-band bottom 0.53 eV above r²SCAN's, whose gap is 2.29 eV with the supercell's settings. These values leave out spin–orbit coupling, which narrows the ground state's gap by 0.03 eV. Unless it is said below, a deep level stays put while those edges move, so its depth changes by that edge's shift.", "At a charge of +1, with six unpaired electrons and 96% of the atoms' spin on one Eu, it has 8 O at 2.41 to 2.62 Å, where Pb had 8 O at 2.48 to 2.84 Å. At a charge of 0, with seven unpaired electrons and 94% of the atoms' spin on one Eu, it has 8 O at 2.50 to 2.66 Å, where Pb had 8 O at 2.48 to 2.84 Å.", "These energies put the crystal 10 meV per atom above its competing phases of other formulas, which is within the functional's error, so it is taken as level with them, which narrows the chemical potentials' range or fixes them.", "At a charge of 0 the defect can capture a hole from the valence-band top, which frees 1.62 eV. The atoms then move, by 1.7 amu^½ Å in mass-weighted distance, and give 0.50 eV to phonons, so the emission peaks at 1.11 eV. Of that relaxation, 0.23 eV is the correction for the cell's size, mostly for the ions' polarisation beyond it. The motion and its forces are only those within the cell. By the forces that set off that motion, the phonons' mean energy is 57 meV, and so the Huang–Rhys factor is 8.9. That makes the band 0.40 eV wide at half its height in the cold, and 0.45 eV at 300 K. The two states' parabolas cross 0.61 eV up, which is the classical barrier to capture without light. Any error in HSE06's gap passes into these energies. Stiff modes rule the phonons' mean energy, so the Huang–Rhys factor is a lower bound. This isn't the light of a transition within Eu's own d or f shells, which wasn't calculated. In our tests in GaN, this method's emission peaks were 0.15 to 0.9 eV too low.", "O₂ is taken as no richer than at 1000 K and 1 bar, and all else is at 0 K. With the Fermi level less than 1.46 eV above the valence-band top its energy is below zero, so it would form until it had pushed the Fermi level back.", "Each charge's spin was set by Hund's rule. Only the nearest neighbours are listed, so longer bonds may be left out. In such a compound of Pb and Ti, HSE06's gap may be too wide as well as too narrow, and the levels' depths err with it. The edges' error also passes into the formation energies of charged states, and of those with a shallow or localised carrier."]}, "run_times": {"this_property": ["Our DFT code, r²SCAN single point (25 atoms, 30 k-points): 22 s on 4 vCPUs (AMD EPYC).", "Our DFT code, HSE06 single point with band energies (25 atoms, 30 k-points, bands at 4 k-points): 4.1 min on 16 vCPUs (AMD EPYC).", "Our DFT code, r²SCAN single point with band energies (25 atoms, 72 k-points, bands at 4 k-points): 44 s on 4 vCPUs (AMD EPYC).", "Our DFT code, r²SCAN DFPT Γ-point phonons, permittivity and Born charges with their ground state (25 atoms, 30 k-points, further k-points of its own for the field's response): 2.4 min on 16 vCPUs (AMD EPYC).", "Our DFT code, r²SCAN DFPT Γ-point phonons with their ground state (25 atoms, 100 k-points): 3.1 min on 16 vCPUs (AMD EPYC).", "pydefect, finite-size charge corrections, 22 runs: 2 to 5 s each on 4 vCPUs, summing to 65 s.", "Its runs, timed or not, include those on the perfect crystal, and any on an element, but not those behind its hull of competing phases."]}}